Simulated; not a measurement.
{"formula": "K3Na(BO3)2", "space_group": "P-3m1", "property": "band gap", "method": {"name": "HSE06, without phonons or spin–orbit coupling", "program": "dft", "known_error": "We have no test on such magnets, and in our tests on 44 magnetic insulators of 3d metals HSE06 missed the measured gap by 0.7 eV on average."}, "notes": ["Whether the gap is direct is judged in the zone of the magnetic cell, which is twice as large as the crystal's primitive cell and folds its bands.", "The remaining notes are on the crystal's structure and ground state.", "r²SCAN can choose the wrong magnetic order, or give one to a crystal that really has none."], "values": {"band_gap_eV": 1.9, "gap_type": "indirect", "least_direct_gap_eV": 2.05, "sizes_of_the_largest_moments_within_atomic_spheres_μB": {"O": 0.23}}, "structure": {"cell": {"a": 5.696, "c": 6.71}, "sites": [["K", "1a", 0, 0, 0], ["K", "2d", "1/3", "2/3", 0.2942], ["Na", "1b", 0, 0, 0.5], ["B", "2d", "1/3", "2/3", 0.7244], ["O", "6i", 0.1957, 0.8043, 0.7201]], "relaxed_in": "r²SCAN", "starting_structure": "a calculated one from the Alexandria database"}, "ground_state": {"method": "r²SCAN", "program": "dft", "energy_above_hull_meV_per_atom": 69, "band_gap_eV": 1.05, "magnetic_order": "antiferromagnetic"}, "run_times": {"this_property": ["HSE06 single point with band energies (24 atoms, 18 k-points, bands at 7 k-points, spin-polarised): 1.7 min on 16 vCPUs (Intel Xeon)."]}}